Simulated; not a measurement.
{"material": "amorphous SiO₂/largely crystalline HfO₂ with an oxide layer of 75% Ca and 25% Zr", "family": "dipole layers between amorphous silica and largely crystalline hafnia", "design": {"dopant": "Ca", "codopant": "Zr", "share": 25}, "added_cations_1e14_per_cm2": {"Ca": 5.44, "Zr": 1.81}, "method": "Learned potentials made this structure. NEP89 quenched the two films, and PET-MAD relaxed them, and then, with every mass set to 25 u, melted the middle of the stack at 5000 K, held it at 3200 K for 4.5 ps, cooled it to 1400 K in 9 ps and then to 100 K, and relaxed it. r²SCAN at 500 eV (PAW, Γ point, dipole correction) then relaxed it for up to 12 steps, towards 0.12 eV/Å. Atoms tagged 0 stayed where the potentials put them, and those tagged 2 moved as one body. The undoped stacks' and crystalline oxides' values were calculated beforehand in the DFT code, with the same PAW files. A threshold shift is the vacuum step of a blank, which is the same stack with a layer of HfO₂, less this stack's.", "check_against_measurements": "This method missed its check: for six elements, differences between mean shifts were 0.32 V off, where 0.25 was allowed and predicting no change gives 0.44. That supports a large change's direction, and not its size. The other quantities are unchecked. No measured shift was compared for Ca. No measured shift was compared for Zr.", "limits": "There is no silicon channel, gate metal or fixed charge, and the layer was put at the interface by hand. The potentials have no explicit long-range electrostatics. PET-MAD's energies favour large dipoles more than r²SCAN's do, so it probably exaggerates differences between layers. The slab's free faces can set its gap. The melt's height is fixed by an assumed volume for each oxide, which the added thickness mostly repeats.", "note": "This is one small glass. Its step scatters from glass to glass by 0.6 to 1.2 V, depending on the layer, so only the mean of many is a prediction. A state's shares are as the DFT code divides it among the atoms, and another division would give other shares.", "zero_of_the_shifts": "The blank only adds HfO₂ to HfO₂, which should shift nothing, yet its vacuum step lies 0.26 ± 0.05 V from that of the stack with no layer, for an unknown cause. So the zero of these shifts is unsure by about that much, and those from the blank were mostly more negative than the measured ones.", "threshold_shift_of_all_cells_V": {"mean": -0.646, "standard_error": 0.07, "cells": 127, "mean_from_the_stack_with_no_layer": -0.382}, "r2SCAN": {"vacuum_step_hafnia_less_silica_eV": 0.051, "slab_gap_eV": 4.137, "highest_filled_state_shares": {"O": 0.95, "Si": 0.0, "Hf": 0.05, "Ca": 0.0, "Zr": 0.0}, "lowest_empty_state_shares": {"O": 0.7, "Si": 0.26, "Hf": 0.01, "Ca": 0.04, "Zr": 0.0}, "threshold_shift_V": -1.473, "largest_force_left_eV_per_angstrom": 0.105, "dopants": {"Ca": {"effective_coordination_number": 5.05, "oxygen_bond_angstrom": 2.367, "share_of_its_oxygens_on_Si": 0.57, "share_of_its_oxygens_on_Hf": 0.57}, "Zr": {"effective_coordination_number": 5.58, "oxygen_bond_angstrom": 2.089, "share_of_its_oxygens_on_Si": 0.25, "share_of_its_oxygens_on_Hf": 0.75}}, "Si_O_Si_bridges": 42, "oxygens_on_one_Si": 12, "O_O_bonds": 0}, "structure_from_the_learned_potentials": {"cell_angstrom": [10.5, 10.5, 29.0], "elements": "O O Si O O O O O O Si Si O Si Si Si O O O Si O O O Si O O O Si Si O O Si O O O Si O Si O O Si O O O O O Si O Si O Si Si O O Si Si Si O O O O O Si O O O O Si Si O O O O Hf Hf O Hf O O Hf O Hf O O Hf Hf O Hf O Hf O O O O O O Hf O O O O O Hf O Hf O O Hf Hf O O Hf O O O O O O O O O Hf O O O O Hf O O Hf Hf Hf O O Hf O Hf Hf O O O O O Hf O O Ca O O Ca O Ca Ca Ca O Zr Zr O O O O O Ca", "tags": "100001000111110101000100000111101001000111011101100111001001000100101010111212121111222121222211111122111121212122212122121122121111222222221122111111111111111111", "positions_angstrom": [[5.291, 4.363, 10.289], [2.27, 1.735, 8.526], [4.449, 5.534, 6.328], [8.019, 7.15, 5.336], [8.524, 3.012, 6.56], [0.7, 4.345, 10.532], [5.318, 6.712, 5.587], [0.569, 9.319, 8.776], [6.514, 10.289, 7.826], [2.76, 0.771, 9.719], [3.075, 5.831, 12.573], [5.931, 8.832, 10.007], [8.604, 1.011, 11.671], [0.786, 0.207, 12.195], [6.81, 8.898, 8.643], [7.299, 0.394, 10.925], [5.598, 1.404, 5.963], [8.356, 8.977, 9.254], [6.651, 0.181, 6.228], [6.735, 7.722, 7.533], [9.37, 0.597, 7.979], [9.775, 10.332, 11.627], [8.494, 4.187, 7.673], [1.124, 5.967, 8.451], [9.398, 8.479, 7.026], [2.342, 7.92, 7.304], [1.857, 1.486, 6.938], [9.737, 3.684, 10.299], [3.883, 1.484, 10.61], [1.863, 5.549, 13.538], [8.374, 4.819, 12.549], [7.057, 4.287, 8.373], [4.153, 4.587, 12.636], [2.818, 5.676, 6.234], [5.484, 4.293, 8.718], [0.723, 1.548, 13.017], [4.62, 2.615, 6.461], [8.17, 0.663, 5.791], [8.886, 5.684, 7.256], [6.434, 9.582, 11.408], [8.576, 6.304, 13.099], [7.094, 8.675, 12.511], [1.88, 10.378, 6.706], [1.74, 0.219, 10.861], [9.338, 2.223, 10.868], [1.204, 5.864, 10.138], [4.791, 5.529, 7.923], [3.804, 0.94, 15.03], [5.037, 10.205, 12.108], [1.972, 9.331, 7.939], [1.638, 6.504, 6.985], [8.709, 4.749, 10.96], [3.608, 1.436, 13.433], [5.417, 4.044, 11.842], [9.27, 1.555, 6.656], [6.573, 7.714, 5.914], [0.503, 7.161, 10.772], [0.367, 1.914, 6.379], [4.869, 4.063, 5.728], [5.6, 2.438, 12.168], [4.868, 2.918, 8.062], [9.285, 6.987, 6.374], [3.149, 9.836, 8.931], [3.814, 7.273, 12.814], [9.59, 3.572, 8.701], [6.321, 9.27, 5.441], [4.486, 1.252, 12.11], [9.541, 9.507, 8.282], [1.248, 9.365, 12.992], [3.066, 2.214, 6.141], [2.695, 5.962, 10.886], [0.346, 6.641, 5.983], [6.576, 1.135, 17.078], [10.137, 1.774, 17.519], [2.878, 5.993, 19.951], [3.103, 0.723, 22.127], [6.399, 8.447, 19.749], [8.353, 9.815, 21.648], [4.948, 9.94, 19.457], [6.601, 7.41, 23.662], [2.844, 1.791, 18.092], [8.242, 1.319, 13.194], [3.347, 3.486, 19.037], [8.392, 6.729, 15.083], [10.102, 5.971, 22.138], [3.099, 4.597, 23.612], [8.356, 3.306, 23.235], [6.156, 9.689, 17.669], [4.854, 8.558, 23.233], [8.676, 8.269, 18.353], [1.354, 7.087, 21.846], [4.851, 1.842, 21.842], [4.853, 7.089, 21.844], [3.1, 9.847, 23.595], [10.059, 0.126, 19.966], [8.168, 9.847, 19.485], [5.466, 1.018, 15.28], [7.613, 5.88, 18.283], [8.403, 0.649, 17.945], [10.256, 5.631, 20.018], [10.101, 7.409, 23.661], [3.103, 5.97, 22.139], [9.98, 8.025, 14.655], [1.559, 4.453, 19.54], [4.661, 6.849, 17.6], [1.046, 2.614, 18.763], [6.602, 5.973, 22.136], [1.092, 9.162, 15.163], [10.106, 2.157, 23.655], [10.466, 0.311, 15.532], [8.353, 8.561, 23.233], [3.293, 8.817, 19.04], [8.358, 4.565, 21.656], [1.357, 1.841, 21.836], [1.348, 9.813, 21.648], [0.257, 2.996, 15.946], [6.605, 9.853, 23.605], [3.042, 0.621, 20.001], [4.858, 9.814, 21.649], [10.107, 4.599, 23.613], [1.399, 9.774, 19.512], [3.103, 2.153, 23.662], [6.597, 0.667, 20.05], [8.134, 2.172, 15.896], [4.848, 4.563, 21.656], [4.852, 3.306, 23.237], [0.826, 7.986, 18.872], [6.603, 4.6, 23.607], [2.748, 7.093, 18.135], [7.872, 4.226, 17.134], [9.86, 6.627, 18.386], [1.341, 0.325, 17.814], [8.351, 7.09, 21.844], [10.105, 0.722, 22.129], [6.603, 2.16, 23.658], [1.353, 8.557, 23.233], [6.603, 0.724, 22.13], [3.105, 7.407, 23.664], [10.102, 9.851, 23.604], [8.354, 1.841, 21.842], [1.324, 5.535, 17.848], [4.773, 1.136, 18.233], [1.355, 3.306, 23.234], [1.353, 4.562, 21.653], [6.364, 3.07, 17.709], [1.076, 5.192, 15.561], [3.231, 9.918, 15.035], [1.89, 7.737, 16.313], [2.562, 8.34, 11.286], [9.547, 5.873, 16.491], [5.375, 3.094, 19.74], [5.172, 8.517, 14.201], [6.779, 2.863, 14.27], [6.746, 4.568, 12.575], [6.483, 7.564, 17.84], [9.865, 2.015, 14.472], [7.365, 4.942, 15.313], [6.874, 7.782, 15.744], [9.142, 3.763, 13.469], [9.233, 3.38, 18.217], [3.106, 1.937, 16.083], [9.542, 8.092, 12.261]]}, "structure_after_r2SCAN": {"cell_angstrom": [10.5, 10.5, 29.0], "elements": "O O Si O O O O O O Si Si O Si Si Si O O O Si O O O Si O O O Si Si O O Si O O O Si O Si O O Si O O O O O Si O Si O Si Si O O Si Si Si O O O O O Si O O O O Si Si O O O O Hf Hf O Hf O O Hf O Hf O O Hf Hf O Hf O Hf O O O O O O Hf O O O O O Hf O Hf O O Hf Hf O O Hf O O O O O O O O O Hf O O O O Hf O O Hf Hf Hf O O Hf O Hf Hf O O O O O Hf O O Ca O O Ca O Ca Ca Ca O Zr Zr O O O O O Ca", "tags": "100001000111110101000100000111101001000111011101100111001001000100101010111212121111222121222211111122111121212122212122121122121111222222221122111111111111111111", "positions_angstrom": [[5.247, 4.401, 10.273], [2.27, 1.735, 8.526], [4.449, 5.534, 6.328], [8.019, 7.15, 5.336], [8.524, 3.012, 6.56], [0.694, 4.362, 10.531], [5.318, 6.712, 5.587], [0.569, 9.319, 8.776], [6.514, 10.289, 7.826], [2.774, 0.773, 9.707], [3.072, 5.862, 12.531], [5.922, 8.826, 9.993], [8.586, 1.025, 11.632], [0.774, 0.246, 12.157], [6.81, 8.898, 8.643], [7.29, 0.401, 10.872], [5.598, 1.404, 5.963], [8.356, 8.971, 9.244], [6.651, 0.181, 6.228], [6.735, 7.722, 7.533], [9.37, 0.597, 7.979], [9.775, 10.366, 11.556], [8.494, 4.187, 7.673], [1.124, 5.967, 8.451], [9.398, 8.479, 7.026], [2.342, 7.92, 7.304], [1.857, 1.486, 6.938], [9.727, 3.71, 10.298], [3.92, 1.489, 10.552], [1.817, 5.612, 13.44], [8.35, 4.863, 12.495], [7.057, 4.287, 8.373], [4.126, 4.6, 12.626], [2.818, 5.676, 6.234], [5.484, 4.293, 8.718], [0.69, 1.594, 12.958], [4.62, 2.615, 6.461], [8.17, 0.663, 5.791], [8.886, 5.684, 7.256], [6.432, 9.595, 11.384], [8.583, 6.344, 13.032], [7.103, 8.69, 12.48], [1.88, 10.378, 6.706], [1.751, 0.244, 10.842], [9.294, 2.255, 10.842], [1.205, 5.877, 10.135], [4.791, 5.529, 7.923], [3.777, 0.979, 14.926], [5.043, 10.227, 12.078], [1.972, 9.331, 7.939], [1.638, 6.504, 6.985], [8.692, 4.796, 10.905], [3.557, 1.463, 13.331], [5.391, 4.078, 11.821], [9.27, 1.555, 6.656], [6.573, 7.714, 5.914], [0.505, 7.185, 10.742], [0.367, 1.914, 6.379], [4.869, 4.063, 5.728], [5.598, 2.473, 12.126], [4.868, 2.918, 8.062], [9.285, 6.987, 6.374], [3.149, 9.836, 8.931], [3.823, 7.291, 12.776], [9.59, 3.572, 8.701], [6.321, 9.27, 5.441], [4.499, 1.272, 12.059], [9.541, 9.507, 8.282], [1.229, 9.4, 12.948], [3.066, 2.214, 6.141], [2.705, 5.984, 10.847], [0.346, 6.641, 5.983], [6.541, 1.16, 16.971], [10.1, 1.79, 17.472], [2.855, 6.01, 19.804], [3.075, 0.745, 21.978], [6.35, 8.476, 19.609], [8.324, 9.836, 21.499], [4.907, 9.969, 19.32], [6.573, 7.432, 23.512], [2.818, 1.822, 17.966], [8.212, 1.312, 13.152], [3.316, 3.533, 18.86], [8.368, 6.781, 15.003], [10.074, 5.992, 21.989], [3.07, 4.618, 23.463], [8.328, 3.328, 23.085], [6.114, 9.713, 17.524], [4.826, 8.579, 23.083], [8.634, 8.295, 18.227], [1.326, 7.108, 21.697], [4.823, 1.863, 21.692], [4.825, 7.111, 21.694], [3.072, 9.869, 23.446], [10.032, 0.179, 19.799], [8.14, 9.875, 19.354], [5.432, 1.064, 15.157], [7.571, 5.9, 18.166], [8.365, 0.668, 17.819], [10.224, 5.658, 19.872], [10.073, 7.431, 23.512], [3.075, 5.992, 21.989], [9.951, 8.086, 14.587], [1.517, 4.475, 19.406], [4.627, 6.887, 17.425], [1.026, 2.615, 18.687], [6.574, 5.995, 21.986], [1.065, 9.204, 15.116], [10.078, 2.178, 23.506], [10.402, 0.344, 15.456], [8.325, 8.582, 23.084], [3.257, 8.844, 18.915], [8.33, 4.587, 21.506], [1.329, 1.862, 21.687], [1.32, 9.834, 21.499], [0.209, 3.03, 15.889], [6.577, 9.874, 23.455], [3.017, 0.654, 19.848], [4.83, 9.835, 21.5], [10.079, 4.62, 23.463], [1.376, 9.804, 19.374], [3.075, 2.175, 23.512], [6.567, 0.691, 19.896], [8.099, 2.216, 15.802], [4.82, 4.584, 21.506], [4.824, 3.328, 23.087], [0.8, 8.019, 18.748], [6.575, 4.621, 23.457], [2.737, 7.113, 18.028], [7.86, 4.25, 17.032], [9.847, 6.67, 18.261], [1.332, 0.338, 17.662], [8.323, 7.111, 21.695], [10.076, 0.743, 21.979], [6.574, 2.181, 23.508], [1.325, 8.578, 23.084], [6.574, 0.746, 21.98], [3.077, 7.428, 23.515], [10.074, 9.872, 23.454], [8.326, 1.862, 21.692], [1.295, 5.564, 17.722], [4.742, 1.167, 18.09], [1.327, 3.327, 23.085], [1.325, 4.583, 21.504], [6.347, 3.101, 17.594], [1.048, 5.205, 15.464], [3.217, 9.954, 14.953], [1.854, 7.765, 16.212], [2.548, 8.365, 11.283], [9.528, 5.902, 16.38], [5.327, 3.137, 19.609], [5.157, 8.55, 14.201], [6.763, 2.916, 14.202], [6.722, 4.631, 12.513], [6.453, 7.59, 17.734], [9.83, 2.033, 14.432], [7.343, 4.99, 15.207], [6.847, 7.824, 15.647], [9.103, 3.782, 13.389], [9.193, 3.397, 18.144], [3.066, 1.987, 15.954], [9.547, 8.134, 12.222]]}, "run_times": ["melt and quench of 2 cells with the learned potential PET-MAD, 64 runs (162 atoms): 1,955 to 5,903 s each on 4 vCPUs (AMD EPYC, Intel Xeon).", "r²SCAN relaxation, 127 runs (162 atoms): 81 to 926 s each on 16 vCPUs (AMD EPYC, Intel Xeon).", "HSE06 single point, 4 runs (162 atoms): 489 to 983 s each on 16 vCPUs (AMD EPYC, Intel Xeon)."]}